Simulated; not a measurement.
{"formula": "BaGeO3", "space_group": "P2_12_12_1", "property": "point defect", "of": {"defect": "Tm on Ba's site"}, "method": {"name": "HSE06 supercell at one k-point, with the atoms held where r²SCAN left them after a search in PBEsol, and corrected for its size, with the 4f electrons of Tm held in the core, as many as Tm³⁺ has", "program": "VASP 6.6.1, with our DFT code for the band gap and the permittivities, and pydefect 0.10.1 for the correction", "known_error": "This sort of defect wasn't checked systematically, but donors' levels deeper than 0.1 eV were 0.3 eV from measured ones on average, and anion vacancies' 0.5 eV; any level at which the 4f shell of Tm gains or loses an electron is missing, and so is any charge that needs one."}, "notes": ["Charges from +1 to −1 were calculated, in a supercell of 80 atoms whose images lie 10.9 Å apart. There, at one mean-value k-point, away from Γ, VASP relaxed nine defect structures with PBEsol, and then, with r²SCAN, the best at each charge that the defect held. A relaxation stops, often at its first step in the second functional, once it is predicted to gain under 4 meV more in the first or 8 meV in the second, and that gain is counted. One that runs out of steps may have up to 50 meV left. The size correction (after Kumagai and Oba) uses a static permittivity of 10.2 to 11.7 by axis.", "The remaining notes are on the crystal's structure and ground state.", "A real form can lie above another if it is made at high pressure or temperature. DFT can also misrank two forms, as r²SCAN puts rutile above anatase, and hcp Co above bcc.", "The gap in r²SCAN is typically 20 to 30% too narrow, by our tests."], "caution": "Some of these results are doubtful; see the notes after them.", "values": {"host_band_gap_eV": 5.49, "stable_charges": [1, -1], "transition_levels": [{"charges": "+1/-1", "above_valence_band_eV": 4.19, "below_conduction_band_eV": 1.3}]}, "structure": {"cell": {"a": 4.625, "b": 5.735, "c": 12.875}, "sites": [["Ba", "4a", 0.2237, 0.1828, 0.3606], ["Ge", "4a", 0.1742, 0.8074, 0.5762], ["O", "4a", 0.2099, 0.2865, 0.9492], ["O", "4a", 0.2368, 0.1026, 0.5884], ["O", "4a", 0.2443, 0.6156, 0.6757]], "relaxed_in": "r²SCAN", "starting_structure": "a calculated one from the Materials Project"}, "ground_state": {"method": "r²SCAN", "program": "our DFT code", "energy_above_hull_meV_per_atom": 15, "magnetic_order": "none"}, "notes_on_the_results": {"notes": ["VASP then ran HSE06 on four of the defect's structures and on the perfect cell, with the atoms held. Those are the states that were stable in r²SCAN or might become so, and the hybrid hasn't tested any other charge. The valence-band top is the perfect cell's highest level, moved by r²SCAN's step from its k-point to the true top, and the gap of 5.5 eV is HSE06's by our DFT code.", "As the Fermi level rises through the gap, the defect's charge goes from +1 to −1. (+1/−1) lies 4.19 eV above the valence-band top and 1.30 eV below the conduction-band bottom. It takes more than one electron at once (negative U), and there the charge 0 lies 0.78 eV higher.", "Counting from the valence-band top, the study from r²SCAN's energies, in the same gap, has (+1/−1) at 4.07 eV.", "At a charge of +1, it has 6 O at 2.15 to 2.55 Å, where Ba had 7 O at 2.65 to 2.99 Å (of which 1 O is now 3.51 Å away), and lies 0.3 Å off the site. At a charge of −1, it has 6 O at 2.09 to 2.42 Å, where Ba had 7 O at 2.65 to 2.99 Å (of which 1 O is now 4.03 Å away), and lies 0.4 Å off the site, and one O atom has moved 2.1 Å off its site.", "The 4f electrons of Tm are held in the core, so any band edge, level or trapping that they would bring is left out. At a charge of −1 the extra electrons spread widely from each of the search's usual starting structures that settled in PBEsol, whose conduction band lies too low. So four distorted starting structures were relaxed again at a k-point where that band lies 0.68 eV higher. The lowest structure that kept those electrons localised was relaxed in r²SCAN at the usual k-point, and kept them there too.", "This Tm has its usual valence at a charge of +1, so at −1 the last electrons may be trapped on the host's atoms beside it. Places off the site weren't searched at a charge of +1, and so small an ion may lie lower at one. Only the nearest neighbours are listed, so longer bonds may be left out.", "HSE06 often makes so wide a gap too narrow, by a few tenths of an eV or, in the widest, by over 2 eV, so levels may lie further from one edge or both than is given, and one just inside the true gap may be missed.", "The remaining notes are on the crystal's structure and ground state.", "The crystal lies 15 meV per atom above another structure of this formula, one from OQMD in space group C2/c."]}, "run_times": {"this_property": ["Our DFT code, r²SCAN single point (20 atoms, 24 k-points): 19 s on 4 vCPUs (Intel Xeon 6975P-C).", "Our DFT code, HSE06 single point with band energies (20 atoms, 18 k-points, bands at 2 k-points): 2.7 min on 16 vCPUs (Intel Xeon).", "Our DFT code, r²SCAN single point with band energies (20 atoms, 64 k-points, bands at 4 k-points): 25 s on 4 vCPUs (Intel Xeon 6975P-C).", "Our DFT code, r²SCAN DFPT Γ-point phonons, permittivity and Born charges with their ground state (20 atoms, 24 k-points, further k-points of its own for the field's response): 7.3 min on 4 vCPUs (Intel Xeon Platinum 8259CL).", "pydefect, finite-size charge corrections, 18 runs: 2 to 4 s each on 4 vCPUs, summing to 46 s.", "Its runs, timed or not, include those on the perfect crystal, and the semilocal search for the defect's structures."]}}